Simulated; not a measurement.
{"formula": "Fe3Al", "space_group": "Fm-3m", "property": "the elastic constants, and the bulk, shear and Young's moduli", "method": {"name": "small strains, starting from the crystal as relaxed in revTPSS", "program": "VASP 6.6.1", "run_in": "revTPSS", "as_run": ["VASP strained the relaxed crystal, in revTPSS."], "in_general": "The cell is strained slightly along each independent direction, its atoms are relaxed, and the elastic constants are read from the stresses, in the ground state's own method and magnetic order. The moduli are Hill's means for a dense polycrystal at 0 K. They say how a perfect crystal gives at first, and nothing of when it yields or breaks. Our DFT code, VASP or ABINIT gives the forces and stresses, and our own scripts fit the constants to them. Outside our DFT code they also relax the atoms, and they correct VASP's stress for its cutoff."}, "notes": ["VASP strained the relaxed crystal, in revTPSS."], "values": {"bulk_modulus_in_GPa": null, "shear_modulus_in_GPa": null, "Young's_modulus_in_GPa": null}, "structure": {"cell": {"a": 5.672}, "sites": [["Fe", "4a", 0, 0, 0], ["Fe", "8c", 0.25, 0.25, 0.25], ["Al", "4b", 0.5, 0.5, 0.5]], "relaxed_in": "revTPSS", "starting_structure": "a calculated one from the Materials Project"}, "notes_on_the_results": {"notes": ["Stiffness: no result. A strained cell's electrons did not reach self-consistency."]}, "run_times": {"this_calculation": ["The learned potential PET-OMat, finite-difference Hessian to precondition DFT's relaxation, 2 runs (4 atoms): 8 to 11 s each on 4 vCPUs (AMD EPYC).", "VASP, revTPSS relaxation in a fixed cell for the elastic constants (4 atoms, 18×18×18 k-mesh, spin-polarised, 2 steps): 48 min on 32 vCPUs (AMD EPYC).", "VASP, revTPSS relaxation in a fixed cell for the elastic constants, with its SCF unconverged, 4 runs (4 atoms, 18×18×18 k-mesh, spin-polarised): 2.9 to 4.0 h each on 32 vCPUs (AMD EPYC), summing to 14 h.", "VASP, check of an input that wasn't run for the elastic constants, unfinished, 2 runs: 2 s each on 32 vCPUs (AMD EPYC).", "Together these used 463 vCPU-hours."]}}